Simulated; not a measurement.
{"formula": "NaYGe2Br8", "space_group": "P-1", "property": "refractive index and optical absorption", "method": {"name": "r²SCAN+rVV10 by independent particles, moved to HSE06's gap, without excitons, local fields, phonons or spin–orbit coupling", "program": "dft", "known_error": "In our tests on 54 crystals with direct gaps over 1.2 eV, it missed the refractive index measured below the gap by 3% on average, while Abbe numbers were about a quarter too high, and absorption near the edge was often only half the measured."}, "notes": ["The onsets share the error of HSE06's gap. In our tests on 31 oxides and halides of Zn, Cd, Ga, In, Ge, Sn or Sb, HSE06's gap was nearly always narrower than the measured one, by 0.55 eV on average.", "Coordinates of k are in the reciprocal axes of the conventional cell.", "The remaining notes are on the crystal's structure and ground state.", "The gap of a halide in r²SCAN+rVV10 is typically 25 to 35% too narrow, by our tests."], "values": {"refractive_index_at_long_wavelengths": 2.1, "electronic_permittivity": 4.41, "refractive_index_at_589_nm": 2.2, "refractive_index_at_589_nm_by_polarisation": {"at 46° from a": 2.12, "at 34° from c": 2.23, "at 42° from b": 2.26}, "birefringence_at_long_wavelengths": 0.095, "birefringence_at_589_nm": 0.137, "abbe_number": 14, "onset_of_direct_absorption_at_1_per_μm_eV": 3.55, "onset_above_band_gap_eV": 0.0, "onset_of_direct_absorption_at_10_per_μm_eV": 3.83, "direct_absorption_at_589_nm_per_μm": 0, "efficiency_of_an_ideal_solar_cell_0.5_μm_thick_by_direct_absorption_percent": 1.0}, "structure": {"cell": {"a": 6.395, "b": 6.92, "c": 8.342, "alpha": 88.97, "beta": 90.01, "gamma": 88.55}, "sites": [["Na", "1a", 0, 0, 0], ["Y", "1b", 0, 0, 0.5], ["Ge", "2i", 0.4781, 0.473, 0.2411], ["Br", "2i", 0.2369, 0.829, 0.2594], ["Br", "2i", 0.2401, 0.3344, 0.4804], ["Br", "2i", 0.2654, 0.8595, 0.745], ["Br", "2i", 0.2604, 0.3511, 0.0163]], "relaxed_in": "r²SCAN+rVV10", "starting_structure": "a calculated one from the Alexandria database"}, "ground_state": {"method": "r²SCAN+rVV10", "program": "dft", "energy_above_hull_meV_per_atom": 31, "magnetic_order": "none"}, "notes_on_the_results": {"notes": ["Every transition is moved up by 0.56 eV, which makes the least direct gap 3.55 eV, as in HSE06. That is also its band gap.", "The transition across r²SCAN+rVV10's least direct gap, at the zone-boundary point k = (0.5, 0, −0.5), is allowed: its Kane energy 2|p|²/m is 2.31 eV, as a mean over polarisations.", "Some polarisation reaches 1 per μm at 3.55 eV, and at 4.13 eV all of them do, a spread of 0.59 eV. The first polarisation lies at 31° from b and the last at 36° from c, 89° apart.", "Up to 11 eV, the mean ε₂, smoothed by 0.1 eV, has a peak of 6.8 at 5.6 eV."]}, "run_times": {"this_property": ["HSE06 single point with band energies (12 atoms, 36 k-points, bands at 7 k-points): 21 s on 32 vCPUs (Intel Xeon).", "r²SCAN+rVV10 single point with independent-particle optics (12 atoms, 48 k-points, 12-point k-mesh for the optics, 122 bands, k·p interpolation between the k-points): 46 s on 16 vCPUs (Intel Xeon).", "r²SCAN+rVV10 single point with independent-particle optics (12 atoms, 48 k-points, 1 k-point for the optics, 33 empty bands): 23 s on 16 vCPUs (Intel Xeon).", "Together these used 30 vCPU-minutes."]}}